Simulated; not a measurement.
{"formula": "C10H11NTe", "space_group": "P-1", "property": "relaxed structure and formation energy", "method": {"name": "r²SCAN+rVV10", "program": "dft", "known_error": "On molecular and organic crystals with hydrogen in our tests, none with a Hubbard U, it put 14 formation energies 0.1 eV per atom below their measured enthalpies, and made volumes 5% too small, on average. Its competing phases and elements may have used any of our builds. Put on one zero, their energies agreed within 0.13 meV per atom in nine of ten, but about one magnetic run in fifty ended in another state."}, "notes": ["The values with spin–orbit coupling rest on a further run, with no atom moved. All the others leave it out.", "The hull is built from a list of measured and predicted phases of these elements, in the same method. Most of those were relaxed by a learned potential and then loosely by DFT, which in a few left the potential's cell as it was.", "The formation energy leaves out zero-point energy, which matters with so much hydrogen.", "The cohesive energy is relative to free atoms, and not to free molecules.", "An organic compound can lie far above the hull and still keep, since its bonds change only over high barriers.", "The groups are judged by their atoms' distances, and leave out bonds to metals.", "A label such as C1 counts that element's sites, in the structure's order.", "The formation energy is relative to graphite, H₂ molecules, N₂ molecules and trigonal Te.", "Our list of phases has no other structure of this formula, so none was compared.", "In a crystal of molecules, the gap in r²SCAN+rVV10 was typically 35 to 45% narrower than by G₀W₀ in our tests."], "structure": {"cell": {"a": 7.499, "b": 8.345, "c": 9.141, "alpha": 66.02, "beta": 66.24, "gamma": 83.54}, "sites": [["C", "2i", 0.0598, 0.1683, 0.1937], ["C", "2i", 0.0867, 0.6148, 0.19], ["C", "2i", 0.1196, 0.344, 0.1423], ["C", "2i", 0.1431, 0.648, 0.5955], ["C", "2i", 0.1535, 0.0782, 0.088], ["C", "2i", 0.2746, 0.4257, 0.9788], ["C", "2i", 0.2934, 0.2301, 0.4697], ["C", "2i", 0.3096, 0.158, 0.9286], ["C", "2i", 0.3498, 0.1482, 0.5856], ["C", "2i", 0.3674, 0.3332, 0.8753], ["H", "2i", -0.0002, 0.6599, 0.2924], ["H", "2i", 0.0607, 0.8989, 0.684], ["H", "2i", 0.061, 0.6964, 0.0724], ["H", "2i", 0.1132, 0.7676, 0.5007], ["H", "2i", 0.1017, 0.9443, 0.1308], ["H", "2i", 0.2, 0.5544, 0.5349], ["H", "2i", 0.2415, 0.6342, 0.1607], ["H", "2i", 0.2569, 0.6825, 0.626], ["H", "2i", 0.237, 0.3022, 0.3722], ["H", "2i", 0.3221, 0.5618, 0.9322], ["H", "2i", 0.4849, 0.4, 0.7499], ["N", "2i", 0.0323, 0.4309, 0.2497], ["Te", "2i", 0.4564, 0.0155, 0.7724]], "relaxed_in": "r²SCAN+rVV10", "before_relaxation": {"source": "a measured one from the Crystallography Open Database", "space_group": "P-1", "cell": {"a": 7.886, "b": 8.385, "c": 9.336, "alpha": 65.79, "beta": 66.92, "gamma": 83.44}, "sites": [["C", "2i", 0.0702, 0.1609, 0.1793], ["C", "2i", 0.0794, 0.5988, 0.196], ["C", "2i", 0.1272, 0.3316, 0.1407], ["C", "2i", 0.1341, 0.6609, 0.6112], ["C", "2i", 0.1641, 0.0766, 0.0739], ["C", "2i", 0.2819, 0.4118, 0.9899], ["C", "2i", 0.2942, 0.2203, 0.483], ["C", "2i", 0.3173, 0.1554, 0.9271], ["C", "2i", 0.3522, 0.1483, 0.5886], ["C", "2i", 0.3748, 0.3243, 0.8871], ["H", "2i", 0.0033, 0.6351, 0.2852], ["H", "2i", 0.0321, 0.8958, 0.7229], ["H", "2i", 0.0561, 0.6671, 0.0949], ["H", "2i", 0.1121, 0.7698, 0.5319], ["H", "2i", 0.1236, 0.9638, 0.1022], ["H", "2i", 0.1834, 0.5818, 0.5561], ["H", "2i", 0.2071, 0.6158, 0.1739], ["H", "2i", 0.2209, 0.6816, 0.6515], ["H", "2i", 0.2478, 0.2779, 0.3984], ["H", "2i", 0.3219, 0.5256, 0.9592], ["H", "2i", 0.4778, 0.3792, 0.7894], ["N", "2i", 0.0368, 0.4146, 0.2474], ["Te", "2i", 0.4598, 0.0204, 0.7699]]}}, "values": {"formation_energy_eV_per_atom": 0.116, "energy_above_hull_meV_per_atom": 292, "cohesive_energy_eV_per_atom": 4.67, "band_gap_eV": 3.02, "gap_is_direct": false, "least_direct_gap_eV": 3.06, "density_g_per_cm3": 1.9, "volume_Å3_per_atom": 10.38, "magnetic_order": "none", "formation_energy_with_spin_orbit_eV_per_atom": 0.117, "band_gap_with_spin_orbit_eV": 3.02, "least_direct_gap_with_spin_orbit_eV": 3.06, "covalent_groups_of_non_metals_per_formula_unit": {"C10H11NTe": 1}, "dimensions_of_bonding": 0, "is_polar": false, "nearest_neighbours_Å": {"C–H": 1.07, "C–C": 1.21, "C–N": 1.37, "C–Te": 2.04}, "neighbours": {"C1, C5, C6 and C10": "1 H at 1.08 to 1.09 Å and 2 C at 1.38 to 1.41 Å (C–C–C 121°)", "C2 and C4": "3 H at 1.09 to 1.10 Å and 1 N at 1.45 Å", "C3": "1 N at 1.37 Å and 2 C at 1.41 Å", "C7": "1 H at 1.07 Å and 1 C at 1.21 Å", "C8": "2 C at 1.40 Å (119° apart) and 1 Te at 2.12 Å", "C9": "1 C at 1.21 Å and 1 Te at 2.04 Å (C–C–Te 177°)", "H1, H2, H3, H4, H5, H6, H7, H8, H9, H10 and H11": "1 C at 1.07 to 1.10 Å", "N": "3 C (1 at 1.37 and 2 at 1.45 Å)", "Te": "2 C at 2.04 and 2.12 Å (95° apart)"}, "lowest_mixture_of_other_formulas": [{"formula": "CH4", "space_group": "I-43m", "share_of_atoms": 0.435, "formation_energy_eV_per_atom": -0.258, "structure_is_from": "the Materials Project"}, {"formula": "C", "share_of_atoms": 0.348}, {"formula": "NH3", "space_group": "P2_13", "share_of_atoms": 0.174, "formation_energy_eV_per_atom": -0.365, "structure_is_from": "the Materials Project"}, {"formula": "Te", "share_of_atoms": 0.043}], "energy_above_that_mixture_meV_per_atom": 292}, "measured": ["Measured at 294 K: a = 7.886 Å, b = 8.385 Å, c = 9.336 Å, α = 65.79°, β = 66.92° and γ = 83.44° (Farran et al., Acta Crystallographica E, 2009; COD 2221261). The relaxed volume is 7.7% smaller. In the measured cell, the relaxed fractional coordinates put every atom but H within 0.21 Å of its measured place, and every H within 0.35 Å. A measured place of H is often rough, above all where it was found with X-rays, which hardly see H and put it too near the atom that it is bonded to. One C atom's nearest C in the measured crystal lies at 1.16 Å, and in the relaxed one those two lie 1.21 Å apart. Either the calculation or the measurement may be at fault, since published coordinates are often much less sure than the cell.", "Measured: volume 11.24 Å³/atom (294 K, diffraction)."], "notes_on_the_results": {"notes": ["DFT reaches this structure both by itself and after a learned potential has taken the relaxation's first steps. No distortion of lower symmetry was looked for, except any that an order of spins or orbitals brings, so the crystal may be unstable against one.", "Its volume ends 8% smaller than in the measured structure from which it began. The calculation leaves out thermal and zero-point expansion.", "The strongest bonds, judged by their lengths, form separate C₁₀H₁₁NTe groups, and the shortest contact between those is H–N at 2.19 Å. Between atoms other than H it is C–N at 3.22 Å.", "No moments survive from a start with parallel spins.", "The band gap is indirect, from the zone-boundary point k = (0, 0, 0.5) to a point near k = (0.29, 0.44, 0.66). The least direct gap lies at a point near k = (0.15, 0.33, 0.59). Here k is in the reciprocal axes of the conventional cell."]}, "run_times": {"relaxation_and_ground_state": ["The learned potential PET-MAD, first guess at the structure, which DFT may not use (46 atoms): 33 s on 4 vCPUs (AMD EPYC).", "r²SCAN+rVV10 single point, 3 runs (46 atoms): from 8 s (18 k-points) to 16 s (3×3×3 k-mesh, spin-polarised) on 16 vCPUs (AMD EPYC), summing to 39 s.", "r²SCAN+rVV10 relaxation, 5 runs (46 atoms): from 12 s (3×3×3 k-mesh, 2 steps) to 50 s (3×3×3 k-mesh, 18 steps) on 16 vCPUs (AMD EPYC), summing to 1.9 min.", "r²SCAN+rVV10 single point with band energies, 3 runs (46 atoms, 3×3×3 k-mesh): from 10 s (bands at 30 k-points) to 18 s (bands at 93 k-points) on 16 vCPUs (AMD EPYC), summing to 40 s.", "r²SCAN+rVV10+SOC single point with band energies (46 atoms, 18 k-points, bands at 13 k-points): 19 s on 16 vCPUs (AMD EPYC).", "Together these used 59 vCPU-minutes."]}}